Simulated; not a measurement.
{"material": "amorphous SiO₂/largely crystalline HfO₂ with an oxide layer of 50% Ba and 50% Tl", "family": "dipole layers between amorphous silica and largely crystalline hafnia", "design": {"dopant": "Tl", "codopant": "Ba", "share": 50}, "added_cations_1e14_per_cm2": {"Ba": 3.63, "Tl": 3.63}, "method": "Learned potentials made this structure. NEP89 quenched the two films, and PET-MAD relaxed them, and then, with every mass set to 25 u, melted the middle of the stack at 5000 K, held it at 3200 K for 4.5 ps, cooled it to 1400 K in 9 ps and then to 100 K, and relaxed it. r²SCAN at 500 eV (PAW, Γ point, dipole correction) then relaxed it for up to 12 steps, towards 0.12 eV/Å. Atoms tagged 0 stayed where the potentials put them, and those tagged 2 moved as one body. The undoped stacks' and crystalline oxides' values were calculated beforehand in the DFT code, with the same PAW files. A threshold shift is the vacuum step of a blank, which is the same stack with a layer of HfO₂, less this stack's.", "check_against_measurements": "This method missed its check: for six elements, differences between mean shifts were 0.32 V off, where 0.25 was allowed and predicting no change gives 0.44. That supports a large change's direction, and not its size. The other quantities are unchecked. No measured shift was compared for Ba. No measured shift was compared for Tl.", "limits": "There is no silicon channel, gate metal or fixed charge, and the layer was put at the interface by hand. The potentials have no explicit long-range electrostatics. PET-MAD's energies favour large dipoles more than r²SCAN's do, so it probably exaggerates differences between layers. The slab's free faces can set its gap. The melt's height is fixed by an assumed volume for each oxide, which the added thickness mostly repeats.", "note": "This is one small glass. Its step scatters from glass to glass by 0.6 to 1.2 V, depending on the layer, so only the mean of many is a prediction. A state's shares are as the DFT code divides it among the atoms, and another division would give other shares.", "zero_of_the_shifts": "The blank only adds HfO₂ to HfO₂, which should shift nothing, yet its vacuum step lies 0.26 ± 0.05 V from that of the stack with no layer, for an unknown cause. So the zero of these shifts is unsure by about that much, and those from the blank were mostly more negative than the measured ones.", "threshold_shift_of_all_cells_V": {"mean": -1.198, "standard_error": 0.087, "cells": 123, "mean_from_the_stack_with_no_layer": -0.944}, "r2SCAN": {"vacuum_step_hafnia_less_silica_eV": -1.006, "slab_gap_eV": 3.361, "highest_filled_state_shares": {"O": 0.66, "Si": 0.01, "Hf": 0.02, "Tl": 0.3, "Ba": 0.01}, "lowest_empty_state_shares": {"O": 0.38, "Si": 0.02, "Hf": 0.03, "Tl": 0.47, "Ba": 0.09}, "threshold_shift_V": -0.411, "largest_force_left_eV_per_angstrom": 0.11, "dopants": {"Ba": {"effective_coordination_number": 4.68, "oxygen_bond_angstrom": 2.672, "share_of_its_oxygens_on_Si": 0.5, "share_of_its_oxygens_on_Hf": 0.56}, "Tl": {"effective_coordination_number": 4.45, "oxygen_bond_angstrom": 2.651, "share_of_its_oxygens_on_Si": 0.8, "share_of_its_oxygens_on_Hf": 0.25}}, "Si_O_Si_bridges": 43, "oxygens_on_one_Si": 10, "O_O_bonds": 0}, "structure_from_the_learned_potentials": {"cell_angstrom": [10.5, 10.5, 30.0], "elements": "O O O O O O Si O O O O O Si Si O O Si O O Si O O Si Si O O O Si O Si Si O O O O O Si O O O Si O O Si Si Si O Si Si Si Si Si O O Si Si O O O O O Si O O Si O O O O O O O Hf O Hf Hf O Hf Hf Hf O Hf O O O O O O O Hf Hf O Hf Hf O O O O Hf O O O Hf O O O O Hf O O O O O Hf O O O Hf Hf Hf O Hf O O O Hf Hf O O O O O O O O O O Hf Hf O O O Hf O O Tl Ba Ba O O Tl O O O Tl Ba Tl Ba", "tags": "11011101000011110100001111110101011001101010001011111001111110011000000121112121222212212121211121221121211211122111211112222122112212222121112211111111111111", "positions_angstrom": [[6.371, 1.571, 11.859], [1.222, 10.285, 10.555], [5.738, 10.232, 6.597], [2.715, 3.001, 12.665], [9.882, 6.398, 15.13], [5.063, 2.498, 9.77], [6.43, 6.566, 7.825], [8.61, 3.085, 12.66], [1.25, 0.537, 7.71], [0.655, 1.933, 5.59], [3.642, 8.702, 7.035], [6.142, 5.999, 9.347], [7.464, 4.249, 12.798], [4.961, 6.522, 10.346], [10.034, 1.398, 9.381], [0.479, 6.562, 12.632], [0.728, 7.141, 8.226], [2.368, 2.161, 9.509], [9.621, 7.134, 5.68], [8.644, 1.46, 8.564], [10.139, 5.967, 7.984], [3.02, 0.403, 5.917], [9.988, 5.734, 13.705], [8.889, 8.799, 11.771], [5.66, 7.606, 11.387], [9.923, 9.884, 12.402], [7.622, 9.464, 10.946], [3.482, 6.679, 17.056], [0.461, 9.756, 5.484], [5.864, 0.848, 13.216], [0.999, 1.764, 8.747], [4.112, 5.53, 11.199], [2.16, 6.698, 7.574], [0.985, 6.908, 9.868], [6.676, 4.078, 11.366], [4.944, 6.432, 7.111], [1.363, 0.512, 6.094], [7.674, 2.358, 9.561], [0.212, 2.015, 11.843], [7.773, 0.113, 8.338], [3.81, 1.453, 9.703], [8.379, 9.39, 6.168], [6.471, 4.266, 14.058], [7.14, 9.61, 7.225], [4.124, 10.233, 6.975], [3.674, 7.267, 7.746], [4.351, 1.273, 13.689], [10.28, 2.947, 6.575], [0.009, 6.335, 11.049], [6.561, 8.76, 11.994], [0.632, 0.421, 11.865], [6.464, 2.627, 10.607], [5.658, 9.752, 12.864], [0.056, 8.493, 7.631], [9.87, 8.713, 6.178], [3.105, 1.483, 12.625], [1.829, 0.486, 13.046], [0.172, 4.203, 13.619], [7.835, 8.271, 12.973], [8.472, 5.575, 13.023], [10.25, 4.684, 11.059], [9.252, 5.818, 6.627], [8.962, 2.128, 7.113], [6.814, 1.057, 14.488], [10.133, 3.457, 12.208], [9.746, 4.379, 5.984], [3.961, 7.389, 9.341], [6.796, 8.162, 7.888], [7.65, 5.815, 7.033], [4.055, 0.388, 8.468], [0.745, 3.134, 7.89], [3.725, 0.824, 11.218], [5.203, 6.657, 22.985], [1.73, 0.357, 16.97], [5.197, 0.432, 19.341], [8.71, 5.68, 19.276], [5.202, 2.773, 24.459], [6.977, 8.37, 20.356], [3.452, 4.069, 24.089], [1.75, 0.423, 19.01], [1.703, 2.773, 24.461], [6.954, 9.32, 24.086], [10.453, 0.29, 22.7], [6.952, 2.819, 22.504], [8.684, 1.674, 20.698], [5.205, 8.025, 24.456], [5.202, 10.465, 24.511], [3.551, 7.127, 18.693], [3.451, 2.818, 22.504], [1.623, 5.604, 19.141], [3.453, 9.319, 24.086], [10.376, 6.997, 18.827], [6.95, 4.069, 24.088], [10.463, 3.037, 20.383], [5.161, 6.909, 20.765], [10.378, 9.724, 18.701], [3.453, 0.291, 22.697], [0.081, 1.768, 18.835], [8.701, 6.655, 22.986], [10.456, 8.07, 22.5], [1.69, 9.429, 20.492], [8.704, 4.222, 20.664], [10.453, 9.317, 24.088], [1.72, 1.668, 20.821], [3.454, 5.542, 22.699], [8.692, 9.458, 20.543], [5.208, 1.685, 20.91], [1.702, 6.655, 22.984], [5.287, 4.183, 20.567], [8.671, 1.17, 16.995], [7.053, 4.474, 18.687], [8.703, 8.024, 24.457], [8.702, 10.466, 24.516], [6.971, 3.076, 20.371], [1.632, 4.177, 20.627], [4.843, 5.784, 16.991], [10.454, 2.817, 22.506], [8.692, 0.491, 18.934], [10.417, 8.392, 20.34], [3.436, 3.101, 20.395], [3.56, 9.753, 18.856], [5.204, 1.406, 22.986], [3.454, 8.068, 22.502], [1.702, 5.215, 24.512], [5.202, 5.215, 24.513], [5.295, 5.642, 19.108], [1.702, 1.405, 22.988], [8.704, 2.774, 24.461], [7.044, 6.962, 18.889], [6.728, 1.807, 18.824], [8.699, 5.215, 24.515], [6.951, 5.541, 22.699], [1.76, 6.908, 20.751], [6.956, 8.07, 22.501], [1.702, 8.024, 24.455], [6.955, 0.293, 22.698], [1.704, 10.464, 24.514], [3.465, 8.338, 20.378], [10.452, 4.069, 24.09], [5.223, 9.449, 20.736], [3.441, 4.599, 18.998], [8.724, 6.927, 20.865], [8.705, 1.406, 22.989], [10.45, 5.541, 22.701], [3.535, 1.758, 18.886], [2.714, 8.654, 11.479], [6.55, 2.84, 16.353], [0.361, 2.382, 16.338], [10.396, 4.47, 18.752], [3.308, 7.894, 16.029], [7.171, 6.641, 15.224], [6.893, 9.804, 18.792], [2.032, 5.901, 17.086], [9.332, 7.475, 10.947], [3.985, 10.211, 16.246], [0.642, 8.24, 16.457], [8.007, 9.882, 15.546], [3.578, 5.077, 13.436]]}, "structure_after_r2SCAN": {"cell_angstrom": [10.5, 10.5, 30.0], "elements": "O O O O O O Si O O O O O Si Si O O Si O O Si O O Si Si O O O Si O Si Si O O O O O Si O O O Si O O Si Si Si O Si Si Si Si Si O O Si Si O O O O O Si O O Si O O O O O O O Hf O Hf Hf O Hf Hf Hf O Hf O O O O O O O Hf Hf O Hf Hf O O O O Hf O O O Hf O O O O Hf O O O O O Hf O O O Hf Hf Hf O Hf O O O Hf Hf O O O O O O O O O O Hf Hf O O O Hf O O Tl Ba Ba O O Tl O O O Tl Ba Tl Ba", "tags": "11011101000011110100001111110101011001101010001011111001111110011000000121112121222212212121211121221121211211122111211112222122112212222121112211111111111111", "positions_angstrom": [[6.389, 1.564, 11.698], [1.348, 10.188, 10.461], [5.738, 10.232, 6.597], [2.716, 2.823, 13.115], [10.042, 6.166, 15.097], [5.04, 2.537, 9.685], [6.43, 6.566, 7.825], [8.659, 3.001, 12.388], [1.25, 0.537, 7.71], [0.655, 1.933, 5.59], [3.642, 8.702, 7.035], [6.142, 5.999, 9.347], [7.561, 4.194, 12.628], [4.91, 6.423, 10.313], [10.036, 1.382, 9.388], [0.548, 6.445, 12.582], [0.728, 7.141, 8.226], [2.354, 2.171, 9.512], [9.621, 7.134, 5.68], [8.644, 1.46, 8.564], [10.139, 5.967, 7.984], [3.02, 0.403, 5.917], [10.077, 5.577, 13.639], [8.923, 8.658, 11.6], [5.636, 7.409, 11.428], [9.963, 9.763, 12.207], [7.648, 9.244, 10.731], [4.111, 6.285, 16.504], [0.461, 9.756, 5.484], [5.994, 0.733, 13.023], [0.999, 1.764, 8.747], [4.014, 5.394, 11.069], [2.16, 6.698, 7.574], [1.062, 6.88, 9.848], [6.683, 4.106, 11.244], [4.944, 6.432, 7.111], [1.363, 0.512, 6.094], [7.672, 2.412, 9.468], [0.339, 1.889, 11.808], [7.773, 0.113, 8.338], [3.802, 1.473, 9.685], [8.379, 9.39, 6.168], [6.59, 4.112, 13.882], [7.14, 9.61, 7.225], [4.124, 10.233, 6.975], [3.674, 7.267, 7.746], [4.513, 1.103, 13.645], [10.28, 2.947, 6.575], [0.107, 6.218, 10.996], [6.595, 8.61, 11.837], [0.729, 0.29, 11.77], [6.452, 2.657, 10.494], [5.688, 9.687, 12.571], [0.056, 8.493, 7.631], [9.87, 8.713, 6.178], [3.176, 1.369, 12.71], [1.89, 0.308, 13.006], [0.186, 4.032, 13.524], [7.875, 8.178, 12.815], [8.58, 5.48, 12.922], [10.405, 4.566, 10.952], [9.252, 5.818, 6.627], [8.962, 2.128, 7.113], [7.091, 0.824, 14.174], [10.218, 3.338, 12.082], [9.746, 4.379, 5.984], [3.961, 7.389, 9.341], [6.796, 8.162, 7.888], [7.65, 5.815, 7.033], [4.055, 0.388, 8.468], [0.745, 3.134, 7.89], [3.728, 0.91, 11.22], [5.936, 6.359, 22.401], [2.476, -0.012, 16.414], [5.936, 0.127, 18.761], [9.444, 5.383, 18.686], [5.935, 2.475, 23.874], [7.717, 8.09, 19.76], [4.185, 3.771, 23.504], [2.477, 0.118, 18.428], [2.436, 2.475, 23.876], [7.687, 9.022, 23.502], [11.186, -0.008, 22.116], [7.685, 2.521, 21.92], [9.427, 1.389, 20.118], [5.938, 7.727, 23.872], [5.935, 10.167, 23.926], [4.116, 6.831, 18.089], [4.184, 2.52, 21.919], [2.328, 5.296, 18.598], [4.186, 9.021, 23.502], [11.129, 6.699, 18.266], [7.683, 3.771, 23.504], [11.188, 2.74, 19.801], [5.857, 6.62, 20.165], [11.09, 9.419, 18.118], [4.186, -0.007, 22.112], [0.84, 1.465, 18.265], [9.434, 6.357, 22.402], [11.189, 7.772, 21.915], [2.403, 9.132, 19.911], [9.43, 3.941, 20.091], [11.186, 9.019, 23.503], [2.471, 1.375, 20.244], [4.187, 5.244, 22.115], [9.417, 9.18, 19.97], [5.932, 1.384, 20.325], [2.435, 6.357, 22.4], [6.017, 3.881, 20.021], [9.434, 1.003, 16.457], [7.764, 4.186, 18.142], [9.436, 7.726, 23.873], [9.435, 10.168, 23.931], [7.706, 2.782, 19.811], [2.346, 3.88, 20.063], [5.5, 5.423, 16.494], [11.186, 2.519, 21.922], [9.439, 0.228, 18.349], [11.136, 8.1, 19.77], [4.157, 2.779, 19.823], [4.294, 9.445, 18.308], [5.937, 1.108, 22.401], [4.187, 7.77, 21.917], [2.435, 4.917, 23.927], [5.935, 4.917, 23.928], [6.008, 5.321, 18.585], [2.436, 1.107, 22.403], [9.437, 2.476, 23.876], [7.752, 6.672, 18.287], [7.47, 1.507, 18.277], [9.432, 4.917, 23.93], [7.684, 5.243, 22.114], [2.488, 6.611, 20.198], [7.689, 7.772, 21.916], [2.435, 7.725, 23.871], [7.688, -0.005, 22.114], [2.436, 10.166, 23.929], [4.174, 8.041, 19.805], [11.185, 3.771, 23.506], [5.968, 9.15, 20.148], [4.164, 4.306, 18.478], [9.444, 6.64, 20.267], [9.438, 1.108, 22.405], [11.183, 5.243, 22.116], [4.274, 1.461, 18.292], [2.767, 8.504, 11.512], [7.341, 2.678, 15.921], [1.214, 2.143, 15.69], [11.106, 4.161, 18.183], [3.974, 7.39, 15.354], [7.389, 6.805, 15.269], [7.642, 9.505, 18.187], [2.704, 5.444, 16.495], [9.382, 7.3, 10.859], [4.704, 9.75, 15.756], [1.284, 7.984, 15.942], [8.676, 9.777, 15.029], [4.062, 4.916, 13.424]]}, "run_times": ["melt and quench of 2 cells with the learned potential PET-MAD, 64 runs (158 atoms): 1,939 to 5,186 s each on 4 vCPUs (AMD EPYC, Intel Xeon).", "r²SCAN relaxation, 123 runs (158 atoms): 122 to 1,612 s each on 16 vCPUs (AMD EPYC, Intel Xeon).", "HSE06 single point, 4 runs (158 atoms): 371 to 1,193 s each on 16 vCPUs (AMD EPYC, Intel Xeon)."]}